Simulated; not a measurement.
{"formula": "SbKrF7", "space_group": "P2_1/c", "property": "Mössbauer parameters", "of": {"nucleus": "121Sb"}, "method": {"name": "r²SCAN+rVV10", "program": "dft", "known_error": "In our tests its isomer shifts missed 16 measured ones by 0.5 mm/s on average, and its quadrupole couplings missed 83 measured ones of various elements, three of them Sb's, by 10% in the median."}, "notes": ["The parameters are for atoms at rest. Velocities are for the γ ray of 37.13 keV. The coupling is eQVzz, for the ground level's tabulated quadrupole moment Q of −543 mb (Stone, IAEA, INDC(NDS)-0833, 2021).", "The isomer shift is against InSb, from the density at the nucleus by a straight line that is fitted to the measured shifts of 16 sites. In our tests that line put InSb itself at +0.47 mm/s, and not at zero. How well it ranks similar crystals hasn't been tested.", "Spin–orbit coupling is left out, which can move the gradients at and beside Sb. In our tests it moved some heavy elements' by next to nothing, and Bi's in Bi₂Se₃ by over half.", "The remaining notes are on the crystal's structure and ground state.", "In a crystal of molecules, the gap in r²SCAN+rVV10 was typically 35 to 45% narrower than by G₀W₀ in our tests."], "structure": {"cell": {"a": 5.105, "b": 10.457, "c": 10.553, "beta": 95.87}, "sites": [["Sb", "4e", 0.098, 0.0098, 0.267], ["Kr", "4e", 0.4783, 0.7321, 0.977], ["F", "4e", 0.012, 0.6376, 0.125], ["F", "4e", 0.0864, 0.5767, 0.3808], ["F", "4e", 0.1786, 0.0969, 0.6938], ["F", "4e", 0.2465, 0.6277, 0.6858], ["F", "4e", 0.2973, 0.5554, 0.9294], ["F", "4e", 0.3581, 0.1206, 0.9772], ["F", "4e", 0.3998, 0.1093, 0.2488]], "relaxed_in": "r²SCAN+rVV10", "starting_structure": "a measured one from the Crystallography Open Database"}, "values": {"sites": {"Sb": {"isomer_shift_mm_per_s": 9.73, "quadrupole_coupling_mm_per_s": -4.53, "Vzz_1e21_V_per_m2": 10.3, "asymmetry": 0.11, "Vzz_axis": "towards a neighbouring F"}}}, "ground_state": {"method": "r²SCAN+rVV10", "program": "dft", "energy_above_hull_meV_per_atom": 0, "magnetic_order": "none"}, "notes_on_the_results": {"notes": ["By Löwdin's projections, Sb's valence shell holds 0.88 s and 1.45 p electrons, of which the p orbital along the axis of Vzz holds 0.49 electrons, and the two across it 0.48 each on average. These counts move charge from anions to cations, so they compare only between sites with like neighbours, and to about 0.03 electron. In our tests an imbalance of under 0.2 electron followed the gradient poorly. In a few test crystals an s electron was worth about −19 mm/s of shift, and a p electron +1.", "The remaining notes are on the crystal's structure and ground state.", "Its volume ends 6% smaller than in the measured structure from which it began. The calculation leaves out thermal and zero-point expansion."]}, "run_times": {"this_property": ["r²SCAN+rVV10 single point with electric field gradients (36 atoms, 72 k-points): 13 s on 16 vCPUs (AMD EPYC).", "r²SCAN+rVV10 single point (36 atoms, 72 k-points): 42 s on 16 vCPUs (Intel Xeon).", "Together these used 15 vCPU-minutes."]}}